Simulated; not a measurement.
{"formula": "NiMnFeSe3", "space_group": "P2_1/m", "property": "relaxed structure and formation energy", "method": {"name": "r²SCAN+rVV10", "program": "dft", "known_error": "On layered crystals in our tests, it missed measured formation enthalpies by 0.08 eV per atom and volumes by 1.9% on average. Its competing phases and elements may have used any of our builds. Put on one zero, their energies agreed within 0.13 meV per atom in nine of ten, but about one magnetic run in fifty ended in another state."}, "notes": ["A learned potential took the relaxation's first steps, and DFT finished it. No distortion of lower symmetry was looked for, except any that an order of spins or orbitals brings, so the crystal may be unstable against one.", "The hull is built from a list of measured and predicted phases of these elements, in the same method. Most of those were relaxed by a learned potential and then loosely by DFT, which in a few left the potential's cell as it was.", "In our tests the cohesive energies of 22 transition metals missed by 0.4 eV per atom on average, and a compound carries its elements' errors in proportion.", "The states at the Fermi level are averaged over about 0.1 eV.", "A label such as Se1 counts that element's sites, in the structure's order.", "Our list of phases has no other structure of this formula, so none was compared.", "Without a U, r²SCAN+rVV10 can turn an insulating sulfide or selenide with moments into a metal, as r²SCAN did GaV₄S₈ in our tests, though most such metals had no gap in HSE06 either.", "r²SCAN+rVV10 can give a metal moments that are too large, or that the real one lacks, and can choose the wrong order."], "structure": {"cell": {"a": 6.847, "b": 3.658, "c": 9.673, "beta": 102.36}, "sites": [["Ni", "2e", 0.0529, 0.25, 0.4253], ["Mn", "2e", 0.2178, 0.25, 0.7007], ["Fe", "2e", 0.5902, 0.25, 0.0853], ["Se", "2e", 0.5779, 0.25, 0.8256], ["Se", "2e", 0.7328, 0.25, 0.4975], ["Se", "2e", 0.9446, 0.25, 0.1757]], "relaxed_in": "r²SCAN+rVV10", "before_relaxation": {"source": "a calculated one from the Open Quantum Materials Database", "space_group": "P2_1/m", "cell": {"a": 7.035, "b": 3.468, "c": 9.573, "beta": 104.89}, "sites": [["Ni", "2e", 0.0514, 0.25, 0.4235], ["Mn", "2e", 0.2191, 0.25, 0.7081], ["Fe", "2e", 0.5957, 0.25, 0.085], ["Se", "2e", 0.5675, 0.25, 0.8363], ["Se", "2e", 0.7265, 0.25, 0.4838], ["Se", "2e", 0.9367, 0.25, 0.1732]]}}, "values": {"formation_energy_eV_per_atom": -0.47, "energy_above_hull_meV_per_atom": 87, "cohesive_energy_eV_per_atom": 4.04, "band_gap_eV": 0.0, "states_at_fermi_level_per_eV_per_atom": 0.53, "unenhanced_sommerfeld_coefficient_mJ_per_K2_per_mol_of_atoms": 1.24, "density_g_per_cm3": 5.7, "volume_Å3_per_atom": 19.72, "magnetic_order": "antiferromagnetic", "kind_of_order_is_decided_in_this_method": true, "net_moment_μB_per_formula_unit": 0.0, "dimensions_of_bonding": 2, "is_polar": false, "nearest_neighbours_Å": {"Ni–Se": 2.36, "Fe–Se": 2.4, "Mn–Se": 2.5}, "neighbours": {"Ni": "4 Se (2 at 2.36, 1 at 2.37 and 1 at 2.44 Å), 2 Ni at 2.53 Å and 3 Mn (1 at 2.66 and 2 at 2.70 Å) [NiSe₄ tetrahedron, angles 101 to 116°]", "Mn": "5 Se (1 at 2.50, 2 at 2.57 and 2 at 2.72 Å), 3 Ni (1 at 2.66 and 2 at 2.70 Å) and 2 Fe at 2.86 Å [1 more Se at 3.48 Å]", "Fe": "4 Se (1 at 2.40, 2 at 2.42 and 1 at 2.50 Å), 2 Fe at 2.59 Å and 2 Mn at 2.86 Å [FeSe₄ tetrahedron, angles 98 to 116°]", "Se1": "3 Fe (2 at 2.42 and 1 at 2.50 Å) and 1 Mn at 2.50 Å", "Se2": "3 Ni (2 at 2.36 and 1 at 2.44 Å) and 2 Mn at 2.72 Å", "Se3": "1 Ni at 2.37 Å, 1 Fe at 2.40 Å and 2 Mn at 2.57 Å"}, "shortest_distances_of_other_pairs_Å": {"Mn–Mn": 3.66}, "lowest_mixture_of_other_formulas": [{"formula": "FeSe", "space_group": "P4/nmm", "share_of_atoms": 0.333, "formation_energy_eV_per_atom": -0.382, "structure_is_from": "the Materials Project"}, {"formula": "MnSe", "space_group": "P6_3/mmc", "share_of_atoms": 0.333, "formation_energy_eV_per_atom": -0.93, "structure_is_from": "the Materials Project"}, {"formula": "NiSe", "space_group": "P6_3/mmc", "share_of_atoms": 0.333, "formation_energy_eV_per_atom": -0.36, "structure_is_from": "the Materials Project"}], "energy_above_that_mixture_meV_per_atom": 87}, "notes_on_the_results": {"notes": ["Through its 4 Se, Ni shares edges with 2 Ni and 3 Mn, and corners with 2 Ni (Ni–Se–Ni 101°), 2 Mn and 1 Fe. Through its 5 Se, Mn shares edges with 3 Ni, 2 Mn and 2 Fe, and corners with 2 Ni and 1 Fe. Through its 4 Se, Fe shares edges with 2 Mn and 2 Fe, and corners with 1 Ni, 1 Mn and 2 Fe (Fe–Se–Fe 98°).", "The strongest bonds, judged by their lengths, form layers, and the shortest contact between those is Se–Se at 3.55 Å.", "The formation energy is relative to ferromagnetic fcc Ni, antiferromagnetic δ-Mn (lower in r²SCAN+rVV10 than its usual form), ferromagnetic bcc Fe and trigonal Se."]}, "run_times": {"relaxation_and_ground_state": ["The learned potential PET-OMat, first guess at the structure, which DFT may not use (12 atoms): 7 s on 4 vCPUs (Intel Xeon).", "r²SCAN+rVV10 single point (12 atoms, 48 k-points, spin-polarised): 2.0 min on 4 vCPUs (Intel Xeon).", "r²SCAN+rVV10 relaxation, 10 runs (spin-polarised): from 31 s (12 atoms, 378 k-points, 3 steps) to 99 s (24 atoms, 84 k-points, 8 steps) on 16 vCPUs, summing to 9.7 min.", "r²SCAN+rVV10 single point, 46 runs (spin-polarised, light settings): from 9 s (12 atoms, 140 k-points) to 29 s (24 atoms, 75 k-points) on 16 vCPUs, summing to 15 min.", "r²SCAN+rVV10 single point with band energies (24 atoms, 192 k-points, bands at 162 k-points, spin-polarised): 2.2 min on 16 vCPUs (AMD EPYC).", "Together these used 7.4 vCPU-hours."]}}